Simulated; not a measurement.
{"formula": "Sr2MnTeO6", "space_group": "I4/m", "property": "orbital make-up of the electronic states", "method": {"name": "r²SCAN+U (U = 1.7 eV on Mn), with Löwdin's projections of the states", "program": "our DFT code", "known_error": "In our tests on eleven compounds of Cr to Ni, VASP's U, which acts on other orbitals than our DFT code's, gave the d states 1 to 9 points more of the valence edge, in one made the lowest empty state another band's, and moved the d states' centre up by up to 0.4 eV and the anion's p down by up to 0.6 in the five where those were compared, while another choice of orbitals often changes a share by 10 to 60% of itself."}, "notes": ["Our DFT code projects the states on free atoms' orbitals, made orthogonal by Löwdin's method, and our own script averages over energy, so counts and shares are approximate.", "A shell's centre is the mean energy of the middle 80% of its filled states, over all its element's atoms, and its marks are the means around their 10% and 90% points. Its count includes its share of the bonds, so a formally empty shell has one too.", "What a shell has below the lowest energy that is counted, as in the 2s bands of N, O and F, is left out, so its count can be short.", "Energies are from the valence-band top, and states are counted down to −12 eV, or −17 for Te 5s. A shell may have gaps between its marks, so its centre is a mean and needn't be a level. Weight in a distant band can pull a mark far out, and the centre too.", "The U lowers the filled states of the shell that it acts on and raises the empty ones, so these figures depend on its size.", "The shares of the highest filled and the lowest empty state are means over any states that are degenerate with them. Those within 0.3 eV can differ, since a flatter band nearby can outweigh that state.", "The empty d shell of Sr is projected on for the shares, and not for the counts.", "The d shell of Sr is wide enough to take in part of the neighbours' states, so its weight in the filled states can be too high.", "These states are calculated without spin–orbit coupling, which would split Te 5p.", "The remaining notes are on the crystal's structure and ground state.", "In our tests on oxides of divalent Mn or Ni, the gap in r²SCAN with a U was mostly too narrow, by up to 1.8 eV.", "r²SCAN+U can choose the wrong magnetic order, or give one to a crystal that really has none."], "caution": "Some of these results are doubtful; see the notes after them.", "structure": {"cell": {"a": 5.651, "c": 8.146}, "sites": [["Sr", "4d", 0, 0.5, 0.25], ["Mn", "2a", 0, 0, 0], ["Te", "2b", 0, 0, 0.5], ["O", "4e", 0, 0, 0.2627], ["O", "8h", 0.2168, 0.3093, 0]], "relaxed_in": "r²SCAN+U (U = 1.7 eV on Mn)", "starting_structure": "a calculated one from the Open Quantum Materials Database"}, "values": {"filled_shells": {"Mn 3d": {"electrons_per_atom": 5.2, "centre_eV": -2.62, "lower_mark_eV": -5.2, "upper_mark_eV": -0.6}, "Te 5s": {"electrons_per_atom": 0.7, "centre_eV": -10.67, "lower_mark_eV": -11.2, "upper_mark_eV": -8.2}, "Te 5p": {"electrons_per_atom": 1.2, "centre_eV": -6.82, "lower_mark_eV": -7.3, "upper_mark_eV": -4.9}, "O 2p": {"electrons_per_atom": 5.2, "centre_eV": -3.64, "lower_mark_eV": -6.7, "upper_mark_eV": -1.9}}, "shares_within_0.3_eV_of_the_valence_band_top_percent": {"Mn 3d": 55, "O 2p": 39, "Te 5p": 1, "Sr 4d": 1, "the rest": 4}, "shares_within_0.3_eV_of_the_conduction_band_bottom_percent": {"O 2p": 31, "Te 5s": 26, "Sr 4d": 1, "the rest": 42}, "shares_of_the_highest_filled_state_percent": {"Mn 3d": 54, "O 2p": 42, "Sr 4d": 1, "the rest": 4}, "shares_of_the_lowest_empty_state_percent": {"O 2p": 27, "Te 5s": 25, "Sr 4d": 1, "the rest": 47}}, "ground_state": {"method": "r²SCAN+U", "program": "our DFT code", "energy_above_hull_meV_per_atom": 0, "magnetic_order": "antiferromagnetic"}, "notes_on_the_results": {"notes": ["The rest of the states lies in shells that aren't named, such as most elements' outer s, or in no orbital, as between the atoms. At the conduction-band bottom it is so large that the named shells are a poor description. Most metals' empty p shells aren't projected on, so their neighbours' counts and shares take in part of that weight."]}, "run_times": {"this_property": ["Our DFT code, r²SCAN+U single point with density of states, 2 runs (20 atoms, 75 k-points, 700-point k-mesh for the density of states, spin-polarised): 40 to 47 s each on 16 vCPUs (AMD EPYC).", "Of these, the runs added for the analysis of the shells (methods run: r²SCAN+U) used 11 vCPU-minutes.", "Of these, the runs added for the analysis of the band edges (methods run: r²SCAN+U) used 13 vCPU-minutes.", "A calculation may also rest on runs that weren't added for it."]}}